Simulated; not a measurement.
{"material": "amorphous SiO₂/largely crystalline HfO₂ with an oxide layer of 75% Hg and 25% Ta", "family": "dipole layers between amorphous silica and largely crystalline hafnia", "design": {"dopant": "Hg", "codopant": "Ta", "share": 25}, "added_cations_1e14_per_cm2": {"Hg": 5.44, "Ta": 1.81}, "method": "Learned potentials made this structure. NEP89 quenched the two films, and PET-MAD relaxed them, and then, with every mass set to 25 u, melted the middle of the stack at 5000 K, held it at 3200 K for 4.5 ps, cooled it to 1400 K in 9 ps and then to 100 K, and relaxed it. r²SCAN at 500 eV (PAW, Γ point, dipole correction) then relaxed it for up to 12 steps, towards 0.12 eV/Å. Atoms tagged 0 stayed where the potentials put them, and those tagged 2 moved as one body. The undoped stacks' and crystalline oxides' values were calculated beforehand in the DFT code, with the same PAW files. A threshold shift is the vacuum step of a blank, which is the same stack with a layer of HfO₂, less this stack's.", "check_against_measurements": "This method missed its check: for six elements, differences between mean shifts were 0.32 V off, where 0.25 was allowed and predicting no change gives 0.44. That supports a large change's direction, and not its size. The other quantities are unchecked. No measured shift was compared for Hg.", "limits": "There is no silicon channel, gate metal or fixed charge, and the layer was put at the interface by hand. The potentials have no explicit long-range electrostatics. PET-MAD's energies favour large dipoles more than r²SCAN's do, so it probably exaggerates differences between layers. The slab's free faces can set its gap. The melt's height is fixed by an assumed volume for each oxide, which the added thickness mostly repeats.", "note": "This is one small glass. Its step scatters from glass to glass by 0.6 to 1.2 V, depending on the layer, so only the mean of many is a prediction. A state's shares are as the DFT code divides it among the atoms, and another division would give other shares.", "zero_of_the_shifts": "The blank only adds HfO₂ to HfO₂, which should shift nothing, yet its vacuum step lies 0.26 ± 0.05 V from that of the stack with no layer, for an unknown cause. So the zero of these shifts is unsure by about that much, and those from the blank were mostly more negative than the measured ones.", "r2SCAN": {"vacuum_step_hafnia_less_silica_eV": -1.465, "slab_gap_eV": 3.44, "highest_filled_state_shares": {"Si": 0.0, "O": 0.83, "Hf": 0.01, "Hg": 0.16, "Ta": 0.0}, "lowest_empty_state_shares": {"Si": 0.01, "O": 0.5, "Hf": 0.03, "Hg": 0.39, "Ta": 0.07}, "threshold_shift_V": 0.093, "largest_force_left_eV_per_angstrom": 0.065, "dopants": {"Hg": {"effective_coordination_number": 1.76, "oxygen_bond_angstrom": 2.045, "share_of_its_oxygens_on_Si": 0.25, "share_of_its_oxygens_on_Hf": 0.5}, "Ta": {"effective_coordination_number": 4.32, "oxygen_bond_angstrom": 1.907, "share_of_its_oxygens_on_Si": 0.0, "share_of_its_oxygens_on_Hf": 0.67}}, "Si_O_Si_bridges": 47, "oxygens_on_one_Si": 2, "O_O_bonds": 1}, "structure_from_the_learned_potentials": {"cell_angstrom": [10.5, 10.5, 29.0], "elements": "Si Si Si O Si O Si O O O O Si Si Si Si O O Si O Si Si O O Si O Si O O Si O O Si O Si O Si Si O Si Si Si O O O O O O O O Si O O O O Si O O O O O O O O O O O O O O O O O O Hf Hf O O O O O O O O O Hf O O O O O O O O Hf O O O Hf O Hf O O Hf O Hf Hf Hf O O O Hf O O Hf Hf O O Hf O O Hf Hf O O O Hf Hf O O Hf Hf O Hf O O O O Hf Hf O O Hf O O Hg O Ta Hg Hg Ta O O Hg Hg O O O O O O Hg O O", "tags": "1011110001110111010111011010011010000100011100000101010010010000010101112111121121112221222121112212112211222222221122221121211112112121121212211111111111111111111", "positions_angstrom": [[2.91, 6.466, 11.394], [4.583, 10.281, 6.041], [5.718, 5.923, 10.945], [0.587, 0.602, 10.929], [9.859, 8.787, 11.938], [8.316, 3.827, 9.994], [7.96, 3.932, 8.426], [3.571, 0.845, 5.283], [2.392, 4.998, 7.545], [2.067, 2.416, 11.997], [5.85, 6.832, 9.61], [8.507, 6.245, 11.743], [2.43, 1.911, 5.8], [2.132, 0.973, 11.209], [4.629, 3.185, 10.279], [2.898, 0.869, 9.794], [4.439, 0.126, 7.644], [1.872, 3.808, 11.17], [9.932, 1.533, 7.299], [9.422, 3.664, 11.141], [9.511, 0.847, 11.128], [4.438, 6.263, 11.838], [4.771, 2.489, 8.821], [2.134, 9.108, 13.011], [5.666, 4.391, 10.475], [3.667, 1.329, 8.445], [2.946, 6.604, 9.769], [2.744, 3.464, 5.372], [8.448, 7.494, 6.598], [9.101, 7.502, 12.565], [2.761, 10.388, 12.224], [3.612, 7.319, 6.328], [1.95, 5.246, 11.925], [7.721, 10.218, 5.859], [0.664, 5.128, 5.679], [2.115, 6.365, 8.376], [6.062, 6.389, 8.066], [9.21, 2.24, 11.889], [2.249, 4.91, 5.92], [8.604, 1.15, 8.153], [9.87, 1.815, 5.695], [3.118, 3.828, 10.158], [10.366, 8.429, 10.415], [8.757, 6.496, 10.144], [9.361, 3.34, 5.358], [0.924, 1.578, 5.23], [7.606, 2.42, 7.968], [9.434, 7.773, 7.875], [8.337, 8.736, 5.557], [9.913, 7.288, 9.328], [4.711, 6.505, 7.206], [4.813, 2.106, 11.414], [7.852, 10.403, 7.472], [8.88, 10.076, 11.898], [9.651, 4.77, 6.101], [9.295, 4.494, 7.674], [0.622, 6.303, 8.976], [6.132, 10.405, 5.514], [3.072, 6.178, 5.272], [9.243, 4.876, 12.197], [4.128, 8.732, 5.742], [7.008, 7.414, 7.291], [8.808, 6.131, 5.767], [6.715, 4.896, 8.056], [2.352, 7.602, 7.337], [0.51, 9.176, 12.998], [8.712, 0.802, 5.116], [2.461, 7.787, 12.174], [2.51, 1.845, 7.427], [8.854, 0.859, 9.679], [6.933, 6.163, 11.969], [0.407, 3.702, 10.488], [8.599, 1.665, 23.811], [3.023, 6.843, 19.76], [8.167, 10.424, 19.75], [4.33, 6.831, 18.204], [4.219, 10.292, 18.209], [8.569, 3.416, 21.856], [1.614, 6.801, 18.164], [9.17, 0.46, 18.044], [0.915, 8.651, 23.884], [4.411, 8.603, 20.207], [7.167, 5.071, 19.86], [1.936, 5.114, 20.027], [4.724, 5.153, 22.341], [8.603, 8.658, 23.82], [8.566, 10.405, 21.864], [1.9, 1.627, 19.989], [5.844, 3.407, 22.044], [3.354, 1.658, 23.823], [8.572, 6.916, 21.855], [4.43, 1.641, 20.158], [0.599, 6.91, 22.055], [3.02, 3.34, 19.749], [6.73, 10.231, 18.307], [9.716, 5.089, 20.226], [3.355, 8.649, 23.811], [7.313, 6.907, 23.437], [1.372, 10.36, 18.296], [9.979, 5.162, 22.342], [6.859, 6.995, 18.234], [9.577, 6.819, 18.314], [7.308, 3.411, 23.437], [3.32, 6.887, 21.863], [8.23, 6.957, 19.767], [2.934, 10.352, 19.759], [9.979, 8.656, 22.354], [3.314, 10.41, 21.866], [3.315, 3.398, 21.857], [3.353, 5.144, 23.817], [9.98, 1.659, 22.349], [0.913, 1.66, 23.879], [0.91, 5.159, 23.875], [7.311, 10.409, 23.445], [5.597, 8.604, 18.519], [4.008, 2.453, 17.403], [0.592, 3.409, 22.058], [2.064, 10.405, 23.454], [6.164, 8.654, 23.868], [0.593, 10.406, 22.071], [8.331, 3.399, 19.82], [5.715, 5.339, 18.464], [6.158, 5.158, 23.866], [8.306, 10.364, 15.145], [8.6, 5.166, 23.807], [0.435, 5.146, 18.564], [5.545, 1.399, 18.342], [8.272, 5.905, 15.006], [9.693, 1.723, 20.189], [2.063, 6.901, 23.447], [0.448, 8.468, 18.433], [1.908, 8.565, 19.961], [4.723, 1.658, 22.346], [9.642, 8.799, 20.032], [6.161, 1.664, 23.87], [1.506, 3.406, 18.263], [7.121, 8.643, 20.092], [4.731, 8.653, 22.344], [0.436, 1.658, 18.473], [5.839, 10.408, 22.06], [0.177, 1.53, 16.338], [2.063, 3.405, 23.445], [5.845, 6.903, 22.046], [4.481, 5.127, 20.18], [9.23, 7.617, 15.561], [9.338, 3.523, 18.057], [8.602, 4.493, 16.175], [4.438, 7.117, 15.429], [5.541, 10.232, 15.13], [8.605, 1.202, 16.256], [3.449, 5.648, 14.527], [5.522, 8.543, 16.361], [1.725, 5.362, 15.414], [1.356, 0.059, 15.504], [6.959, 4.525, 17.089], [6.889, 1.759, 16.835], [4.491, 3.558, 18.232], [7.099, 1.826, 19.716], [0.015, 5.056, 16.431], [8.651, 2.935, 15.214], [5.21, 1.332, 13.232], [2.607, 9.197, 14.554], [10.498, 8.831, 16.506]]}, "structure_after_r2SCAN": {"cell_angstrom": [10.5, 10.5, 29.0], "elements": "Si Si Si O Si O Si O O O O Si Si Si Si O O Si O Si Si O O Si O Si O O Si O O Si O Si O Si Si O Si Si Si O O O O O O O O Si O O O O Si O O O O O O O O O O O O O O O O O O Hf Hf O O O O O O O O O Hf O O O O O O O O Hf O O O Hf O Hf O O Hf O Hf Hf Hf O O O Hf O O Hf Hf O O Hf O O Hf Hf O O O Hf Hf O O Hf Hf O Hf O O O O Hf Hf O O Hf O O Hg O Ta Hg Hg Ta O O Hg Hg O O O O O O Hg O O", "tags": "1011110001110111010111011010011010000100011100000101010010010000010101112111121121112221222121112212112211222222221122221121211112112121121212211111111111111111111", "positions_angstrom": [[2.956, 6.432, 11.356], [4.583, 10.281, 6.041], [5.758, 5.85, 10.952], [0.629, 0.579, 10.938], [9.898, 8.765, 11.963], [8.357, 3.818, 9.981], [7.96, 3.932, 8.426], [3.571, 0.845, 5.283], [2.392, 4.998, 7.545], [2.078, 2.419, 12.014], [5.854, 6.783, 9.624], [8.54, 6.229, 11.733], [2.43, 1.911, 5.8], [2.165, 0.976, 11.234], [4.686, 3.121, 10.319], [2.923, 0.864, 9.809], [4.439, 0.126, 7.644], [1.91, 3.806, 11.176], [9.932, 1.533, 7.299], [9.475, 3.654, 11.111], [9.554, 0.831, 11.123], [4.462, 6.16, 11.832], [4.771, 2.489, 8.821], [2.215, 9.056, 12.976], [5.752, 4.31, 10.507], [3.667, 1.329, 8.445], [2.99, 6.559, 9.735], [2.744, 3.464, 5.372], [8.448, 7.494, 6.598], [9.133, 7.476, 12.574], [2.79, 10.408, 12.272], [3.612, 7.319, 6.328], [1.949, 5.26, 11.905], [7.721, 10.218, 5.859], [0.664, 5.128, 5.679], [2.115, 6.365, 8.376], [6.062, 6.389, 8.066], [9.259, 2.234, 11.866], [2.249, 4.91, 5.92], [8.604, 1.15, 8.153], [9.87, 1.815, 5.695], [3.195, 3.817, 10.22], [10.37, 8.427, 10.422], [8.761, 6.495, 10.134], [9.361, 3.34, 5.358], [0.924, 1.578, 5.23], [7.606, 2.42, 7.968], [9.434, 7.773, 7.875], [8.337, 8.736, 5.557], [9.917, 7.294, 9.329], [4.711, 6.505, 7.206], [4.84, 2.048, 11.466], [7.852, 10.403, 7.472], [8.938, 10.071, 11.93], [9.651, 4.77, 6.101], [9.295, 4.494, 7.674], [0.63, 6.313, 8.987], [6.132, 10.405, 5.514], [3.072, 6.178, 5.272], [9.294, 4.866, 12.166], [4.128, 8.732, 5.742], [7.008, 7.414, 7.291], [8.808, 6.131, 5.767], [6.715, 4.896, 8.056], [2.352, 7.602, 7.337], [0.59, 9.102, 12.992], [8.712, 0.802, 5.116], [2.565, 7.814, 12.044], [2.51, 1.845, 7.427], [8.886, 0.833, 9.674], [6.967, 6.14, 11.975], [0.459, 3.691, 10.458], [8.727, 1.212, 23.861], [3.182, 6.398, 19.797], [8.306, 9.981, 19.801], [4.479, 6.384, 18.222], [4.364, 9.85, 18.255], [8.696, 2.963, 21.906], [1.77, 6.351, 18.215], [9.314, -0.009, 18.085], [1.042, 8.198, 23.934], [4.561, 8.146, 20.244], [7.298, 4.63, 19.92], [2.082, 4.671, 20.09], [4.851, 4.7, 22.391], [8.73, 8.204, 23.87], [8.694, 9.952, 21.914], [2.034, 1.184, 20.058], [5.971, 2.954, 22.094], [3.481, 1.205, 23.873], [8.699, 6.462, 21.905], [4.56, 1.189, 20.199], [0.726, 6.457, 22.105], [3.165, 2.895, 19.802], [6.87, 9.799, 18.387], [9.857, 4.63, 20.278], [3.482, 8.196, 23.861], [7.44, 6.454, 23.487], [1.525, 9.926, 18.354], [10.107, 4.708, 22.392], [7.005, 6.54, 18.276], [9.734, 6.378, 18.377], [7.435, 2.958, 23.487], [3.447, 6.434, 21.913], [8.368, 6.512, 19.814], [3.082, 9.912, 19.804], [10.107, 8.203, 22.404], [3.441, 9.957, 21.916], [3.442, 2.945, 21.907], [3.48, 4.691, 23.867], [10.107, 1.206, 22.399], [1.04, 1.206, 23.929], [1.037, 4.706, 23.925], [7.438, 9.956, 23.495], [5.752, 8.164, 18.54], [4.166, 2.011, 17.406], [0.719, 2.956, 22.108], [2.191, 9.952, 23.504], [6.291, 8.201, 23.918], [0.72, 9.953, 22.121], [8.459, 2.965, 19.878], [5.864, 4.886, 18.507], [6.286, 4.705, 23.916], [8.515, 9.896, 15.174], [8.727, 4.712, 23.858], [0.596, 4.7, 18.629], [5.686, 0.96, 18.364], [8.455, 5.462, 15.115], [9.815, 1.274, 20.242], [2.19, 6.448, 23.498], [0.606, 8.03, 18.481], [2.054, 8.117, 20.006], [4.85, 1.205, 22.396], [9.784, 8.364, 20.079], [6.288, 1.211, 23.92], [1.66, 2.956, 18.331], [7.264, 8.19, 20.133], [4.858, 8.2, 22.394], [0.579, 1.215, 18.548], [5.966, 9.955, 22.11], [0.317, 1.14, 16.433], [2.191, 2.952, 23.495], [5.972, 6.45, 22.096], [4.62, 4.679, 20.221], [9.42, 7.172, 15.648], [9.479, 3.081, 18.11], [8.761, 4.022, 16.257], [4.542, 6.864, 15.442], [5.861, 9.791, 14.956], [8.763, 0.738, 16.294], [3.473, 5.485, 14.5], [5.726, 8.209, 16.364], [1.814, 5.092, 15.447], [1.518, -0.26, 15.569], [7.113, 4.022, 17.172], [7.02, 1.234, 16.819], [4.64, 3.098, 18.268], [7.23, 1.407, 19.734], [0.181, 4.59, 16.511], [8.799, 2.485, 15.261], [5.442, 0.926, 13.059], [2.745, 8.997, 14.498], [10.753, 8.369, 16.527]]}, "run_times": ["melt and quench of 2 cells with the learned potential PET-MAD, 64 runs (163 atoms): 2,090 to 4,747 s each on 4 vCPUs (AMD EPYC, Intel Xeon).", "r²SCAN relaxation, 121 runs (163 atoms): 178 to 1,068 s each on 16 vCPUs (AMD EPYC, Intel Xeon).", "HSE06 single point, 3 runs (163 atoms): 569 to 988 s each on 16 vCPUs (AMD EPYC, Intel Xeon)."]}